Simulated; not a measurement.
{"molecule": "POCl3", "what": "The cross section and rate for the ionisation of phosphoryl chloride by electrons, with its polarisability, in the gas", "formula": "Cl3OP", "about": "Each species is calculated as one molecule in vacuum, in its lowest form found. Molecules are chosen to fill series, and some have never been made.", "series": ["The ions of MOCl3, in the gas", "The ions of P(O)X3, in the gas", "The ions of POClₙ, in the gas"], "method": {"structure": "The lowest form found of the neutral, a singlet, from starts that the learned potential OrbMol-v2 proposed. It was relaxed in ωB97X-D3(BJ), in PySCF.", "cross_section": "The binary-encounter-Bethe (BEB) model of Kim and Rudd (Phys. Rev. A 50, 3954), a formula with no fitted constant, on the binding and kinetic energies of Hartree–Fock orbitals from PySCF 2.15.1. Those are in def2-TZVP. The level with the largest share (86%) of the orbital that ωB97X-D3(BJ)'s ion lacks is moved to ωB97M-V's vertical ionisation energy, as is any that lies above that, and the others keep Hartree–Fock's energies, which are often too deep. The rates depend strongly on those levels, so they're rougher than the peak. It's the total over all the ions that a collision gives, but leaves out excitation followed by autoionisation. Orbitals of like energies are listed together. Atoms beyond Ne have that basis uncontracted, and SBKJC core potentials, after Huo and Kim (Chem. Phys. Lett. 319, 576). Ionisation from those cores is left out.", "on_G₀W₀'s_levels": "The same sum, on ωB97X-D3(BJ)'s orbitals in that basis, with their binding energies from PySCF's G₀W₀ (density-fitted, by analytic continuation), and with no level moved. Each estimates a band of the photoelectron spectrum, without spin–orbit coupling, though beyond about 20 eV a real band often breaks up into satellites. Levels that DFT puts deeper than 40 eV only keep DFT's energies, and are marked so. A level's make-up is Löwdin's, in the free atoms' orbitals.", "dipole_and_polarisability": "ωB97M-V without its VV10 term, in PySCF, with all electrons in x2c-TZVPPall and diffuse functions. The polarisability is the electronic part alone, from the dipole in small static fields."}, "checks_against_measurements": ["On 13 measured peak cross sections of main-group molecules (etchants, CO2 and halides of Si, Ga, Ge and Sn), BEB on Hartree–Fock's levels is off by a mean of 1.54 Å² (20.6%), and it misses the limits that were set beforehand (20% in values, 50% in their differences, and 85% of those with the right sign). Its mean signed error is -9.8%, and its largest is 3.71 Å². Its differences between related molecules are 38% off, and 10 of the 11 that are clearly not zero have the right sign. On those 13, BEB on G₀W₀'s levels is off by 22.7%, and misses the limits too. On 7 more (alcohols, oxides of nitrogen and C2H2), which are too few to judge, the two are off by 12.5% and 20.6%, or 16.1% and 19.5% with a rough value for SiMe4.", "The rates, and the cross sections away from the peak, aren't checked.", "On 240 measured photoelectron bands up to 20 eV, of 50 small closed-shell molecules with no metal (matched in order), G₀W₀ is off by a mean of 0.24 eV (1.6%) and at most 1.0 eV, which passes the limit of 3% that was set beforehand. On 58 measured first bands of closed shells, many with heavy atoms, G₀W₀ is off by a mean of 0.15 eV (1.3%) and at most 0.5 eV, which passes the limit of 3% that was set beforehand. Radicals' aren't checked.", "On 16 measured polarisabilities (of hydrides, halides, three metallocenes and OsO4), ωB97M-V is off by a mean of 0.31 Å³ (3.6%), which passes the limit of 6% that was set beforehand, as do its trends. It had no case like this one, so this counts as unchecked."], "vertical_ionisation_energy_eV": {"ωB97M-V": 11.75, "PBE0-D3(BJ)": 11.51, "r²SCAN-D4": 11.27, "B2GP-PLYP-D3(BJ)": 11.92, "CCSD(T)": 11.91}, "Hartree–Fock_orbitals_[binding_eV,kinetic_eV,electrons]": [[13.1, 40.8, 4, "moved to the ionisation energy"], [13.3, 25.8, 2], [14.0, 33.5, 4], [14.7, 30.9, 2], [14.9, 26.3, 4], [17.1, 46.4, 2], [18.0, 25.2, 4], [21.8, 25.7, 2], [31.2, 15.2, 4], [32.9, 20.1, 2], [37.2, 60.7, 2], [559.3, 794.5, 2]], "BEB_cross_section_Å²": {"12 eV": 0.0374, "15 eV": 0.775, "20 eV": 3.39, "30 eV": 7.5, "50 eV": 11.2, "70 eV": 12.1, "100 eV": 11.9, "200 eV": 9.59, "500 eV": 5.65, "1000 eV": 3.43}, "its_peak": {"eV": 79, "Å²": 12.2}, "BEB_rate_coefficient_for_Maxwellian_electrons_m³_per_s": {"kT = 2 eV": {"value": 1.2e-16, "with_the_methods'_highest_and_lowest_ionisation_energies": [1.1e-16, 1.4e-16]}, "kT = 3 eV": {"value": 1.4e-15, "with_the_methods'_highest_and_lowest_ionisation_energies": [1.3e-15, 1.5e-15]}, "kT = 5 eV": {"value": 1.2e-14, "with_the_methods'_highest_and_lowest_ionisation_energies": [1.1e-14, 1.2e-14]}, "kT = 10 eV": {"value": 7.2e-14, "with_the_methods'_highest_and_lowest_ionisation_energies": [7.1e-14, 7.5e-14]}}, "on_G₀W₀'s_levels": {"G₀W₀_levels_[binding_eV,kinetic_eV,electrons,make-up]": [[12.0, 46.5, 4, "53% O 2p, 45% Cl 3p"], [12.5, 26.0, 2, "100% Cl 3p"], [13.1, 31.7, 4, "78% Cl 3p"], [13.6, 36.9, 2, "68% Cl 3p, 29% O 2p"], [13.9, 24.6, 4, "92% Cl 3p"], [15.4, 43.7, 2, "41% O 2p, 34% Cl 3p"], [16.7, 23.9, 4, "57% Cl 3p, 24% P 3p"], [19.9, 25.1, 2, "40% Cl 3p, 27% Cl 3s"], [26.4, 15.3, 4, "84% Cl 3s"], [28.1, 26.3, 2, "58% Cl 3s"], [31.6, 54.4, 2, "53% O 2s, 24% P 3s"], [522.9, 793.8, 2, "100% O 1s", "DFT's"]], "BEB_cross_section_Å²": {"15 eV": 1.11, "20 eV": 4.15, "30 eV": 8.69, "50 eV": 12.6, "70 eV": 13.5, "100 eV": 13.2, "200 eV": 10.5, "500 eV": 6.14, "1000 eV": 3.71}, "its_peak": {"eV": 76, "Å²": 13.6}, "BEB_rate_coefficient_for_Maxwellian_electrons_m³_per_s": {"kT = 2 eV": 1.4e-16, "kT = 3 eV": 1.7e-15, "kT = 5 eV": 1.4e-14, "kT = 10 eV": 8.4e-14}, "agreement": "Its first level, at 12.01 eV, is 2% above ωB97M-V's vertical ionisation energy. Its peak is 11% above that on Hartree–Fock's levels, and its rate at kT = 3 eV is 24% above theirs."}, "in_ωB97M-V": {"dipole_moment_D": 2.55, "mean_polarisability_Å³": 9.97}, "atoms_in_ωB97X-D3(BJ)_Å": "P 0.000 0.000 0.000; O 1.058 -0.794 -0.595; Cl 0.422 1.935 0.222; Cl -0.547 -0.567 1.830; Cl -1.715 0.013 -1.014", "run_times": ["ωB97X-D3(BJ) relaxations of a neutral species, with its vibrations, and its single points in four functionals and with spin–orbit coupling, and its ions at that structure, its Hartree–Fock orbitals and its dipole in small fields, in PySCF (5 atoms): 329 s on 4 vCPUs (AMD EPYC).", "ωB97X-D3(BJ) single points of a neutral and its cation, with the neutral's Hartree–Fock orbitals and G0W0 levels, in PySCF (5 atoms): 47 s on 4 vCPUs (AMD EPYC)."]}